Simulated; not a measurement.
{"formula": "Y4ZrSb5", "space_group": "I4/m", "property": "plasma frequency and Fermi velocity", "method": {"name": "r²SCAN+rVV10", "program": "The DFT code and BoltzTraP2 26.3.1", "known_error": "In our tests on 28 metals, its plasma frequencies missed the measured ones by 13% in the median and were mostly too high, most of all in the magnets Fe and FeSn, at 1.7 and 2.6 times the measured."}, "notes": ["BoltzTraP2 interpolated the bands from 282 irreducible k-points. The sums over the Fermi surface are at 300 K, without spin–orbit coupling. The plasma frequency is Drude's, unscreened. All electrons are taken to have one mean free path λ, which isn't calculated. Correlations that make electrons heavier are left out."], "structure": {"cell": {"a": 9.64, "c": 6.099}, "sites": [["Y", "8h", 0.1987, 0.4037, 0], ["Zr", "2a", 0, 0, 0], ["Sb", "2b", 0, 0, 0.5], ["Sb", "8h", 0.0985, 0.7086, 0]], "relaxed_in": "r²SCAN+rVV10", "starting_structure": "a calculated one from the Alexandria database"}, "values": {"plasma_frequency_eV": 3.03, "rms_fermi_velocity_1e5_m_per_s": 6.28, "resistivity_times_mean_free_path_1e-16_ohm_m2": 34.1, "lowest_plasma_frequency_eV": 2.97, "highest_plasma_frequency_eV": 3.15, "resistivity_times_mean_free_path_along_best_axis_1e-16_ohm_m2": 31.6, "resistivity_times_mean_free_path_along_worst_axis_1e-16_ohm_m2": 35.5}, "ground_state": {"method": "r²SCAN+rVV10", "program": "dft", "energy_above_hull_meV_per_atom": 33, "magnetic_order": "none"}, "notes_on_the_results": {"notes": ["The plasma frequency is 2.97 eV in the ab plane and 3.15 along c, with a root mean square of 3.03. On their own k-mesh, these sums have 0.25 states per eV and atom at the Fermi level.", "The resistivity times λ is 35.5 × 10⁻¹⁶ Ω m² in the ab plane and 31.6 along c, with a harmonic mean of 34.1."]}, "run_times": {"this_property": ["r²SCAN+rVV10 single point with band energies, 5 runs (10 atoms, 160 k-points): from 10 s (bands at 42 k-points) to 21 s (bands at 320 k-points) on 16 vCPUs, summing to 75 s.", "BoltzTraP2, band interpolation and Boltzmann transport, 3 runs (10 atoms, 8 bands): from 4 s (42 irreducible k-points) to 5 s (282 irreducible k-points) on 4 vCPUs (AMD EPYC), summing to 13 s.", "Together these used 21 vCPU-minutes."]}}